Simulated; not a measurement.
{"formula": "LiSc2Cl6", "space_group": "R3", "property": "electric field gradients and quadrupole couplings", "method": {"name": "r²SCAN", "program": "dft", "known_error": "In our tests on 74 crystals, none a known magnet or with a U, 83 quadrupole couplings lay typically 10% from the measured ones, but small ones can be far off, and in four salts with nearly degenerate d orbitals Fe's Mössbauer splittings were mostly 1.6 to 3 times too large."}, "notes": ["The gradients are for atoms at rest. Vzz is the tensor's principal value of largest size. A coupling is the size of eQVzz/h, for the isotope's tabulated quadrupole moment Q (Stone, IAEA, INDC(NDS)-0833, 2021). A site's number counts its element's sites in the structure's order.", "The gradients are those of the magnetic state, whose order, uneven filling of the orbitals or slight distortion can give a site a gradient or an asymmetry that the structure's symmetry forbids. Where it makes a site's atoms differ, the largest is given. An NQR line leaves out the hyperfine field of that order, which would split it.", "The remaining notes are on the crystal's structure and ground state.", "r²SCAN can choose the wrong magnetic order, or give one to a crystal that really has none."], "caution": "Some of these results are doubtful; see the notes after them.", "values": {"sites": {"Li": {"Vzz_1e21_V_per_m2": -0.016, "asymmetry": 0.0, "isotope": "7Li", "quadrupole_coupling_size_MHz": 0.016, "highest_NQR_line_MHz": 0.008}, "Sc1": {"Vzz_1e21_V_per_m2": -2.64, "asymmetry": 0.0, "isotope": "45Sc", "quadrupole_coupling_size_MHz": 14.0, "highest_NQR_line_MHz": 3.01}, "Sc2": {"Vzz_1e21_V_per_m2": -3.34, "asymmetry": 0.0, "isotope": "45Sc", "quadrupole_coupling_size_MHz": 17.7, "highest_NQR_line_MHz": 3.8}, "Cl1": {"Vzz_1e21_V_per_m2": 6.9, "asymmetry": 0.94, "Vzz_axis": "at 32° to its shortest bond (to Sc)", "isotope": "35Cl", "quadrupole_coupling_size_MHz": 13.6, "highest_NQR_line_MHz": 7.75}, "Cl2": {"Vzz_1e21_V_per_m2": -5.1, "asymmetry": 0.56, "Vzz_axis": "at 88° to its shortest bond (to Sc)", "isotope": "35Cl", "quadrupole_coupling_size_MHz": 10.1, "highest_NQR_line_MHz": 5.3}}}, "structure": {"cell": {"a": 6.416, "c": 17.516}, "sites": [["Li", "3a", 0, 0, 0], ["Sc", "3a", 0, 0, 0.329], ["Sc", "3a", 0, 0, 0.5012], ["Cl", "9b", -0.0028, 0.3336, 0.2497], ["Cl", "9b", 0.0236, 0.6788, 0.081]], "relaxed_in": "r²SCAN", "starting_structure": "a calculated one from the Alexandria database"}, "ground_state": {"method": "r²SCAN", "program": "dft", "energy_above_hull_meV_per_atom": 0, "magnetic_order": "ferromagnetic", "kind_of_order_is_decided_in_this_method": false}, "notes_on_the_results": {"notes": ["By Löwdin's projections, Cl1's p orbital along the axis of Vzz holds 1.78 electrons, and the two across it 1.89 each on average; Cl2's p orbital along the axis of Vzz holds 1.89 electrons, and the two across it 1.81 each on average. These counts move charge from anions to cations, so they compare only between sites with like neighbours, and to about 0.03 electron. In our tests an imbalance of under 0.2 electron followed the gradient poorly.", "Where the asymmetry is near 1, Vzz's sign and axis say little.", "The remaining notes are on the crystal's structure and ground state.", "The magnetic order is undecided, since the lowest states are too close to rank with confidence.", "The gap depends on the order: in r²SCAN and on the same k-points, another state, with opposed spins and no net moment, has a gap that is 0.07 eV wider.", "Without a U, the gap in r²SCAN of a compound with moments on an open d shell can be several times too narrow."]}, "run_times": {"this_property": ["r²SCAN single point with electric field gradients (9 atoms, 6×6×6 k-mesh, spin-polarised): 67 s on 4 vCPUs (Intel Xeon).", "r²SCAN single point (9 atoms, 6×6×6 k-mesh, spin-polarised): 62 s on 4 vCPUs (Intel Xeon).", "Together these used 8.6 vCPU-minutes."]}}